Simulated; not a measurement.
{"formula": "GeS", "space_group": "Pnma", "property": "the electronic and static permittivities, Born charges and optical vibrations at Γ", "method": {"name": "the dielectric response, starting from the crystal as relaxed in LDA", "program": "our DFT code", "run_in": "LDA", "as_run": ["Our DFT code calculated the response to a field and the vibrations at Γ by perturbation theory in LDA, for the relaxed crystal."], "by_quantity": ["birefringence: LDA, of the electrons alone, at long wavelengths; in size", "refractive index: LDA, of the electrons alone, at long wavelengths"], "in_general": "Perturbation theory gives the electronic permittivity and, except in most magnets, the Born charges. Where it can't take the ground state's functional, another stands in. Harmonic vibrations give the ions' part. Against measurements, r²SCAN's electronic permittivity was typically 5% off (HSE06's 2%), at worst 31% high or 66% low, and the top frequency 3%. Across 120 crystals, r²SCAN's static permittivity was typically 4% off below 20, and 21% above. Our DFT code gives the electrons' response and force constants. A repeat uses VASP. Our own scripts take slopes where runs give only forces or Berry phases, impose symmetry and sum rules, find the modes, and apply Gonze and Lee's formulas.", "caveats": ["In our tests r²SCAN's ε∞ was 7% above measurement in GaAs, but 29% in Cu₂O, whose band edge has d states."]}, "notes": ["Our DFT code calculated the response to a field and the vibrations at Γ by perturbation theory in LDA, for the relaxed crystal."], "caution": "Some of these results are doubtful; see the notes after them.", "structure": {"cell": {"a": 10.182, "b": 3.641, "c": 4.092}, "sites": [["Ge", "4c", 0.1184, 0.25, 0.1197], ["S", "4c", 0.353, 0.25, 1.0073]], "relaxed_in": "LDA", "starting_structure": "a measured one from the Crystallography Open Database"}, "values": {"electronic_permittivity": 17.51, "static_permittivity": 33.5, "refractive_index": 4.184, "birefringence": 0.232, "lowest_optical_vibration_at_Γ_in_cm⁻¹": 55, "highest_vibration_at_Γ_without_the_longitudinal_shift_in_cm⁻¹": 313, "highest_vibration_at_Γ_with_the_longitudinal_shift_in_cm⁻¹": 313}, "notes_on_the_results": {"notes": ["Electronic permittivity ε∞, with the ions held: 17.99 along a, 18.23 along b and 16.30 along c, with a mean of 17.51. Well below the gap and above the vibrations, the mean gives a refractive index of 4.184, and the birefringence is 0.232. Light that passes straight through the layers has indices of 4.037 and 4.269, which differ by 0.232. In LDA, whose gaps are usually too narrow, the least direct gap is only 1.03 eV, so the index and the figures that follow from it may be too large. In our tests r²SCAN's ε∞ was 7% above measurement in GaAs, but 29% in Cu₂O, whose band edge has d states.", "Born charges in e, as means over directions: Ge +3.35 (principal values +2.77, +3.61 and +3.66), S −3.35 (principal values −3.98, −3.66 and −2.40).", "Static permittivity, with the ions free and the cell held: 35.0 along a, 38.6 along b and 26.7 along c, with a mean of 33.5. For a field straight across the layers it is 35.0. Of the 16.0 that the ions add to the mean, 6.81 comes from the vibration at 196 cm⁻¹ (kinetic energy 69% S and 31% Ge), 4.79 from that at 216 cm⁻¹ (69% S and 31% Ge) and 2.02 from that at 254 cm⁻¹ (82% S and 18% Ge). The lowest vibration that adds 0.1 or more is at 99 cm⁻¹ (82% Ge and 18% S), and adds 0.72. The polar vibrations' mean frequency, weighted by what each adds and taken over inverse squares, is 186 cm⁻¹.", "Optical vibrations at Γ, without the longitudinal shift, run from 55 to 313 cm⁻¹, and number 21. The lowest one's kinetic energy is 78% Ge and 22% S, and the highest one's 75% S and 25% Ge. With the field that a long polar wave brings, the polar vibrations reach 306 cm⁻¹ at most, so the highest frequency is still the 313 of one that isn't polar."], "on_the_method": {"caveats": ["In LDA, whose gaps are usually too narrow, the least direct gap is only 1.03 eV, so the index and the figures that follow from it may be too large."]}}, "run_times": {"this_calculation": ["Our DFT code, LDA DFPT Γ-point phonons, permittivity and Born charges with their ground state (8 atoms, 168 k-points, 2,560-point k-mesh for the field's response in a reduced basis): 4.5 min on 16 vCPUs (Intel Xeon)."]}}